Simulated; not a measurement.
{"formula": "Cs2La2CeSe6", "space_group": "C2/m", "property": "orbital make-up of the electronic states", "method": {"name": "r²SCAN+rVV10, with Löwdin's projections of the states", "program": "our DFT code", "known_error": "In our tests on 61 crystals, our DFT code and VASP agreed within 0.05 eV on a centre and 1 point on a share nine times in ten, but another choice of orbitals often changes a share by 10 to 60% of itself, and typically moves a centre by 0.1 eV, or by 0.3 for an early metal's d and 0.7 for a metal's p."}, "notes": ["Our DFT code projects the states on free atoms' orbitals, made orthogonal by Löwdin's method, and our own script averages over energy, so counts and shares are approximate.", "A shell's centre is the mean energy of the middle 80% of its filled states, over all its element's atoms, and its marks are the means around their 10% and 90% points. Its count includes its share of the bonds, so a formally empty shell has one too.", "Energies are from the valence-band top, and states are counted down to −12 eV, or −17 for Cs 5p, La 5d, Ce 5d and Se 4p. A shell may have gaps between its marks, so its centre is a mean and needn't be a level. Weight in a distant band can pull a mark far out, and the centre too.", "The shares of the highest filled and the lowest empty state are means over any states that are degenerate with them. Those within 0.3 eV can differ, since a flatter band nearby can outweigh that state.", "The rest of the states lies in shells that aren't named, such as most elements' outer s, or in no orbital, as between the atoms. Most metals' empty p shells aren't projected on, so their neighbours' counts and shares take in part of that weight.", "The empty d shell of Cs isn't projected on, so the other atoms' shares take in part of that weight.", "The d shells of La and Ce are wide enough to take in part of the neighbours' states, so their weight in the filled states can be too high.", "The f shell of La is empty in the free atom, so its count is mixed in from other states, and its weight in the filled states depends much on the projection.", "These states are calculated without spin–orbit coupling, which would split Ce 4f, Cs 5p and Se 4p.", "The remaining notes are on the crystal's structure and ground state.", "r²SCAN leaves the 4f electron of trivalent Ce at the Fermi level, which can make an insulator a metal. A partly filled 4f shell has several states in r²SCAN, and a calculation can end in one that is up to 0.1 eV per atom above the lowest.", "The gap in r²SCAN+rVV10 is typically 20 to 30% too narrow, by our tests."], "caution": "The crystal's structure or ground state is in some doubt; see the notes after the results.", "values": {"filled_shells": {"Cs 5p": {"electrons_per_atom": 6.0, "centre_eV": -7.7, "lower_mark_eV": -8.0, "upper_mark_eV": -7.6}, "La 5d": {"electrons_per_atom": 1.7, "centre_eV": null, "lower_mark_eV": null, "upper_mark_eV": -0.7}, "La 4f": {"electrons_per_atom": 0.2, "centre_eV": -0.57, "lower_mark_eV": -3.3, "upper_mark_eV": -0.1}, "Ce 5d": {"electrons_per_atom": 2.1, "centre_eV": null, "lower_mark_eV": null, "upper_mark_eV": -0.9}, "Ce 4f": {"electrons_per_atom": 1.0, "centre_eV": -0.43, "lower_mark_eV": -1.1, "upper_mark_eV": -0.2}, "Se 4p": {"electrons_per_atom": 4.7, "centre_eV": -1.05, "lower_mark_eV": -1.9, "upper_mark_eV": -0.3}}, "shares_within_0.3_eV_of_the_valence_band_top_percent": {"Se 4p": 84, "Ce 4f": 8, "La 4f": 3, "La 5d": 1, "the rest": 3}, "shares_within_0.3_eV_of_the_conduction_band_bottom_percent": {"Ce 4f": 95, "Se 4p": 3, "La 5d": 1, "the rest": 1}, "shares_of_the_highest_filled_state_percent": {"Se 4p": 93, "La 4f": 5, "the rest": 2}, "shares_of_the_lowest_empty_state_percent": {"Ce 4f": 99, "La 5d": 1}}, "structure": {"cell": {"a": 7.567, "b": 13.026, "c": 8.796, "beta": 106.97}, "sites": [["Cs", "4g", 0, 0.1704, 0], ["La", "4h", 0, 0.3339, 0.5], ["Ce", "2c", 0, 0, 0.5], ["Se", "4i", 0.2533, 0, 0.3136], ["Se", "8j", 0.2228, 0.16, 0.6865]], "relaxed_in": "r²SCAN+rVV10", "starting_structure": "a calculated one from the Alexandria database"}, "ground_state": {"method": "r²SCAN+rVV10", "program": "our DFT code", "energy_above_hull_meV_per_atom": 49, "magnetic_order": "none"}, "notes_on_the_results": {"notes": ["Part of La 5d lies far down, among the s bands, which pull its lower mark down to −10.1 eV, and can pull its centre too, which comes out at −2.14 eV, so neither is given as a value.", "Part of Ce 5d lies far down, among the s bands, which pull its lower mark down to −10.9 eV, and can pull its centre too, which comes out at −2.42 eV, so neither is given as a value.", "The highest energy at which Cs 5p holds most of the states is −7.53 eV, and the next band begins 5.10 eV above that.", "The remaining notes are on the crystal's structure and ground state.", "Its Ce comes out tetravalent, with no moment, which is doubtful in a compound without N, O, F or Cl: in our tests Ce was trivalent in all 30 such compounds that had a gap and a measured structure, though most of their formulas ask for that. So the real crystal, if it exists, may have moments on Ce, and then a narrower gap or none, whatever the method's usual error."]}, "run_times": {"this_property": ["Our DFT code, r²SCAN+rVV10 single point with density of states (11 atoms, 48 k-points, 567-point k-mesh for the density of states): 36 s on 16 vCPUs (AMD EPYC)."]}}